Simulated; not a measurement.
{"formula": "Pd5In3", "space_group": "Pbam", "property": "surface energy and work function", "of": {"face": "(1 0 0)", "termination": "Pd, with In at 0.12 Å beneath it as cut"}, "method": {"name": "r²SCAN on a slab", "program": "dft", "known_error": "In our r²SCAN tests, work functions were 0.2 eV too low on average and up to 0.7 (37 faces of 16 crystals), and five elements' mean surface energies within 21% of measurement; compounds' are untested."}, "notes": ["The surface stress is rough: in our test on one face of a metal, it went from 0.8 to 1.9 N/m with the mesh and the thickness.", "The cut breaks 25.4 Pd–In (2.74 to 2.97 Å), 21.1 Pd–Pd (2.83 to 2.99 Å) and 8.5 In–In (3.22 Å) bonds per nm², for the two new faces together.", "The slab is bare and stoichiometric. A learned potential (PET-OMat) chose its cut and starting positions, from which r²SCAN relaxed it. A reconstruction may have been missed, and no other thickness was tried."], "structure": {"cell": {"a": 5.656, "b": 11.147, "c": 4.243}, "sites": [["Pd", "2a", 0, 0, 0], ["Pd", "4g", 0.0684, 0.256, 0], ["Pd", "4h", 0.1984, 0.6093, 0.5], ["In", "2c", 0, 0.5, 0], ["In", "4h", 0.1779, 0.8572, 0.5]], "relaxed_in": "r²SCAN", "starting_structure": "a calculated one from the Materials Project", "slab": {"atoms": 32, "thickness_A": 11.3, "surface_cell": {"a": 4.24, "b": 11.15, "gamma": 90.0}}}, "values": {"surface_energy_J_per_m2": 1.21, "work_function_eV": 4.35, "tensile_surface_stress_averaged_over_directions_N_per_m": 0.9, "outer_atoms_move_out_from_slab_middle_A": {"Pd": -0.26}}, "ground_state": {"method": "r²SCAN", "program": "dft", "energy_above_hull_meV_per_atom": 0, "magnetic_order": "none"}, "run_times": {"this_property": ["The learned potential PET-OMat, first guess at the structure, which DFT may not use (16 atoms): 9 s on 4 vCPUs (AMD EPYC).", "The learned potential PET-OMat, screening and relaxations of candidate slabs, 3 runs (at most 112 atoms): from 46 s (1 face) to 2.7 min (14 faces) on 16 vCPUs (AMD EPYC), summing to 4.3 min.", "r²SCAN relaxation in a fixed cell, 4 runs (cell with vacuum): from 20 s (16 atoms, 63 k-points, 4 steps) to 2.7 min (80 atoms, 16 k-points, 4 steps) on 16 vCPUs (AMD EPYC), summing to 4.6 min.", "r²SCAN single point, 8 runs: from 22 s (16 atoms, 780 k-points) to 1.8 min (80 atoms, 30 k-points, cell with vacuum) on 16 vCPUs (AMD EPYC), summing to 6.0 min.", "Together these used 4.0 vCPU-hours.", "These runs were for 4 cuts of its faces together."]}}